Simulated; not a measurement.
{"formula": "CdGaSbS", "space_group": "R3m", "property": "point defect", "of": {"defect": "S on Sb's site"}, "method": {"name": "r²SCAN+rVV10 supercell at one k-point, searched from several starting structures in PBEsol, corrected for its size, and set against HSE06's band edges", "program": "VASP 6.6.1, with our DFT code for the band edges and the permittivity, and pydefect 0.10.1 for the correction", "known_error": "This sort of defect wasn't checked systematically, but donors' levels deeper than 0.1 eV were 0.4 eV from measured ones on average, and anion vacancies' 0.6 eV; formation energies were 0.5 eV off for Schottky and Frenkel pairs, nearly all in halides, and a like calculation of neutral oxygen vacancies was 0.8 eV off."}, "notes": ["Charges from +1 to −1 were calculated, in a supercell of 48 atoms whose images lie 11.2 Å apart. There, at one mean-value k-point, away from Γ, VASP relaxed eleven defect structures with PBEsol, and then, with r²SCAN+rVV10, the best at each charge that the defect held. A relaxation stops, often at its first step in the second functional, once it is predicted to gain under 4 meV more in the first or 8 meV in the second, and that gain is counted. One that runs out of steps may have up to 50 meV left. The size correction (after Kumagai and Oba) uses a static permittivity of 11.7 to 12.4 by axis.", "Only the nearest neighbours are listed, so longer bonds may be left out.", "The remaining notes are on the crystal's structure and ground state.", "Without spin–orbit coupling, a narrow gap in r²SCAN+rVV10 of a compound of Sb, Te, Hg or Tl can be too wide as well as too narrow.", "With spin–orbit coupling a gap in r²SCAN+rVV10 is usually too narrow, so it needn't be nearer the real one than the gap without."], "caution": "Some of these results are doubtful; see the notes after them.", "structure": {"cell": {"a": 4.239, "c": 20.65}, "sites": [["Cd", "3a", 0, 0, 0], ["Ga", "3a", 0, 0, 0.489], ["Sb", "3a", 0, 0, 0.8655], ["S", "3a", 0, 0, 0.3762]], "relaxed_in": "r²SCAN+rVV10", "starting_structure": "a calculated one, made by putting other elements into a structure from the Materials Project or the Crystallography Open Database and relaxing it with the learned potential PET-OMat"}, "values": {"host_band_gap_eV": 0.91, "stable_charges": [1, 0], "transition_levels": [{"charges": "+1/0", "above_valence_band_eV": 0.9, "below_conduction_band_eV": 0.01, "kind": "shallow donor"}], "formation_energy_with_fermi_level_at_valence_band_top_eV": {"+1": 0.26, "0": 1.16}, "formation_energy_with_fermi_level_in_mid_gap_eV": 0.71, "growth_for_these_energies": {"favours_the_defect": "most", "chemical_potentials_from_elements_at_0_K_eV": {"S": -1.14, "Sb": 0.0}, "in_equilibrium_with": ["the phases into which the crystal would decompose, in its place", "solid GaSb from the Materials Project", "solid GaS from the Materials Project"]}, "opposite_growth": {"chemical_potentials_from_elements_at_0_K_eV": {"S": -1.41, "Sb": 0.0}, "in_equilibrium_with": ["the phases into which the crystal would decompose, in its place", "solid CdS from the Materials Project", "solid CdSb from the Materials Project"], "adds_to_formation_energy_eV": 0.27}}, "ground_state": {"method": "r²SCAN+rVV10", "program": "our DFT code", "energy_above_hull_meV_per_atom": 14, "magnetic_order": "none"}, "repeats": [{"of": "the study of a defect", "report": ["With r²SCAN+rVV10, our DFT code recomputed the charge states that are stable or nearly so, on VASP's structures, with its own PAW files and elemental energies. The conditions of growth, the permittivity and HSE06's shift of the band edges weren't recomputed. Our DFT code's orbitals weren't examined, so VASP's runs decide which states count, and which of them move with a band edge. VASP's values are in brackets. Counting from the valence-band top, it has (+1/0) shallow, about 0.013 eV from the conduction-band bottom by a hydrogen-like model (shallow, about 0.013 eV from the conduction-band bottom by a hydrogen-like model). The defect's formation energy in mid-gap is 0.63 eV (0.71 eV). A shallow level comes from our DFT code's own mass, but the search for a deeper state wasn't repeated.", "VASP finds no acceptor level, and the states that our DFT code repeated give none. A shallow level is a hydrogen-like estimate from our DFT code's own mass, and the search for a deeper state wasn't repeated."], "run_times": {"this_calculation": ["Our DFT code, r²SCAN+rVV10 single point, 2 runs (48 atoms, 1 k-point): 34 s (charged cell) and 41 s on 4 vCPUs (Intel Xeon).", "pydefect, finite-size charge corrections: 2 s on 4 vCPUs (AMD EPYC).", "Our DFT code, r²SCAN+rVV10 single point with band energies, 2 runs (4 atoms, 196 k-points): 9 s (bands at 4 k-points) and 11 s (bands at 26 k-points) on 4 vCPUs (Intel Xeon).", "Together these used 6.5 vCPU-minutes."]}}], "notes_on_the_results": {"notes": ["Aligned by the mean electrostatic potential, HSE06's valence-band top lies 0.17 eV below r²SCAN+rVV10's, and its conduction-band bottom 0.24 eV above r²SCAN+rVV10's, whose gap is 0.50 eV with the supercell's settings. These values leave out spin–orbit coupling, which narrows the ground state's gap by 0.20 eV. Unless it is said below, a deep level stays put while those edges move, so its depth changes by that edge's shift.", "The level (+1/0) is shallow: no deeper state of its electron was found by a search that began in PBEsol, and a hydrogen-like model with a calculated band mass of 0.14 free-electron masses binds it by roughly 0.013 eV.", "At a charge of +1, it has 3 Ga at 2.47 Å and 1 Cd at 2.76 Å, where Sb had 3 Ga at 2.60 Å and 1 Cd at 2.78 Å.", "These energies put the crystal 14 meV per atom above its competing phases of other formulas, which is within the functional's error, so it is taken as level with them, which narrows the chemical potentials' range or fixes them.", "At a charge of −1 the extra electrons spread widely from each of the search's usual starting structures that settled in PBEsol, whose conduction band lies too low. So four distorted starting structures were relaxed again at a k-point where that band lies 0.45 eV higher. The lowest structure that kept those electrons localised was relaxed in r²SCAN+rVV10 at the usual k-point, and kept them there too.", "With the Fermi level at the valence-band top, the formation energy is 3.15 eV at a charge of −1. By these runs that charge is never stable, and in a larger cell the defect may not keep it."]}, "run_times": {"this_property": ["Our DFT code, r²SCAN single point, 2 runs (4 atoms): 6 s (108 k-points) and 8 s (392 k-points) on 4 vCPUs (AMD EPYC).", "Our DFT code, r²SCAN single point with band energies, 4 runs (4 atoms): from 5 s (196 k-points, bands at 4 k-points) to 13 s (242 k-points, bands at 150 k-points) on 4 vCPUs (AMD EPYC), summing to 32 s.", "Our DFT code, HSE06 single point with band energies (4 atoms, 196 k-points, bands at 1 k-point): 36 s on 16 vCPUs (AMD EPYC).", "Our DFT code, r²SCAN DFPT Γ-point phonons, permittivity and Born charges with their ground state (4 atoms, 392 k-points, further k-points of its own for the field's response): 1.7 min on 4 vCPUs (AMD EPYC).", "pydefect, finite-size charge corrections, 11 runs: 1 to 2 s each on 4 vCPUs, summing to 18 s.", "Its runs, timed or not, include those on the perfect crystal, and any on an element, but not those behind its hull of competing phases."]}}